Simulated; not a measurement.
{"formula": "CdCO3", "space_group": "R-3c", "property": "band gap's change with temperature", "method": {"name": "the non-adiabatic theory of Allen, Heine and Cardona, with r²SCAN's electrons and harmonic phonons from displaced atoms in a supercell, and a learned potential's thermal expansion", "program": "VASP 6.6.1, with our DFT code for the Born charges, the electronic permittivity and the expansion's effect on the gap; UPET 0.3.1 for the learned potentials; phonopy 4.13.0 to test the phonons; and our own scripts for the force constants, the longest polar waves, Fröhlich's estimate and the expansion", "known_error": "In our tests on tetrahedral group IV, III–V and II–VI semiconductors, 12 slopes near 300 K were typically 12% off measurement, mostly too gentle, and 15 zero-point shifts 40% off (most against the values in Miglio et al., arXiv:2011.12765), mostly too large in size, but other crystals may err far more: in LiH the method missed nearly all of the gap's measured fall from 0 to 300 K."}, "notes": ["Each shift, and each change of the cell, is from the static crystal, whose atoms are at rest. A band edge's shift is positive upward in energy. The edges' wave vectors are the ground state's, and a real or warm crystal may order its valleys otherwise. Excitons, spin–orbit coupling and the phonons' anharmonicity are left out.", "The thermal expansion is by the quasi-harmonic approximation to first order, in the learned potential PET-OMAD, on a structure that the potential relaxed and DFT didn't. Its strains are put on the cell that is given, and DFT gives their effect on the gap.", "Such potentials' expansions are typically 10 to 20% off measurement, and sometimes far more, and they often err on which axis expands more.", "The phonons were calculated in one supercell, of 80 atoms and with one wave vector for its electrons, and interpolated to a mesh of 16×16×16, with a correction for longer polar waves.", "A broadening of the levels by 20 meV leaves the polar phonons' part of the slope unsure by about 20%, and usually too steep.", "Fröhlich's binding, αħω, is what the field of the polar phonons alone would give a carrier at its band edge, and is only for comparison. Its mass is the square of the mean of √m over directions and over the edge's bands, a polar phonon's energy from the edge.", "A band edge's k is in the reciprocal vectors of the cell that is given.", "The gap at 300 K is the ground state's gap plus the shift, so it has that gap's error.", "The remaining notes are on the crystal's structure and ground state.", "The gap in r²SCAN is typically 20 to 30% too narrow, by our tests."], "caution": "Some of these results are doubtful; see the notes after them.", "structure": {"cell": {"a": 4.944, "c": 16.296}, "sites": [["Cd", "6b", 0, 0, 0], ["C", "6a", 0, 0, 0.25], ["O", "18e", 0.2601, 0, 0.25]], "relaxed_in": "r²SCAN", "starting_structure": "a measured one from the Crystallography Open Database"}, "values": {"slope_at_300_K_meV_per_K": -1.21, "zero_point_shift_meV": -536, "shift_at_300_K_meV": -763, "change_from_0_to_300_K_meV": -227, "band_gap_at_300_K_in_r²SCAN_eV": 2.7, "by_vibrations_at_a_fixed_lattice": {"slope_at_300_K_meV_per_K": -1.03, "zero_point_shift_meV": -483, "shift_at_300_K_meV": -679}, "by_thermal_expansion": {"slope_at_300_K_meV_per_K": -0.18, "zero_point_shift_meV": -54, "shift_at_300_K_meV": -84}, "valence_edge_at_a_fixed_lattice": {"at": "the zone-boundary point k = (0, 0.5, 1)", "slope_at_300_K_meV_per_K": 0.48, "zero_point_shift_meV": 274, "shift_at_300_K_meV": 363}, "conduction_edge_at_a_fixed_lattice": {"at": "Γ", "slope_at_300_K_meV_per_K": -0.55, "zero_point_shift_meV": -209, "shift_at_300_K_meV": -315}, "frohlich_coupling": {"hole": 6.1, "electron": 3.5}, "frohlich_binding_meV": {"hole": 257, "electron": 145}, "frohlich_mass_m_e": {"hole": 2.0, "electron": 0.64}, "mean_electronic_permittivity": 3.1, "mean_static_permittivity": 9.6, "mean_polar_phonon_meV": 43, "mean_phonon_meV": 66, "rms_displacement_along_one_axis_pm": {"C": {"0 K": 5.2, "300 K": 9.0}, "O": {"0 K": 6.3, "300 K": 11.1}, "Cd": {"0 K": 3.9, "300 K": 9.1}}, "volume_change_in_a_learned_potential_percent": {"0 K": 0.94, "300 K": 1.57}, "axes_change_at_300_K_in_a_learned_potential_percent": {"a": -0.02, "c": 1.61}}, "ground_state": {"method": "r²SCAN", "program": "our DFT code", "energy_above_hull_meV_per_atom": 0, "band_gap_eV": 3.47, "magnetic_order": "none"}, "notes_on_the_results": {"notes": ["A second learned potential, PET-MAD, gives its own expansion, likewise of a structure that it relaxed, which moves the gap by −51 meV at 0 K and −71 meV at 300 K, with a slope of −0.121 meV/K.", "Halving that mesh moves the shifts at 0 and 300 K by 36 and 28 meV, and the slope by 0.05 meV/K.", "A hole couples so strongly that it may well trap itself, which this theory leaves out.", "In VASP's runs for the vibrations, the gap between the wave vectors of the ground state's edges is 3.47 eV before any shift."]}, "run_times": {"this_property": ["Our DFT code, r²SCAN single point, 8 runs (10 atoms): from 6 s (108 k-points) to 8 s (432 k-points) on 4 vCPUs (AMD EPYC), summing to 59 s.", "Our DFT code, r²SCAN DFPT permittivity and Born charges with their ground state (10 atoms, 108 k-points, further k-points of its own for the field's response): 5 s on 16 vCPUs (AMD EPYC).", "The learned potential PET-OMAD, relaxation, and quasi-harmonic phonons in supercells (10-atom unit cell): 64 s on 4 vCPUs (AMD EPYC).", "Our DFT code, r²SCAN single point with band energies, 7 runs (10 atoms, 108 k-points, bands at 39 k-points): 6 to 7 s each on 4 vCPUs (AMD EPYC), summing to 43 s.", "The learned potential PET-MAD, relaxation, and quasi-harmonic phonons in supercells (10-atom unit cell): 80 s on 4 vCPUs (AMD EPYC)."]}}